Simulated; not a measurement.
{"material": "amorphous Si₀.₇Ta₀.₃O₁.₃₁N₀.₅₆ on GaN", "family": "amorphous insulators on GaN and silicon carbide", "design": {"channel": "GaN", "host": "Si", "guest": "Ta", "share": 0.3, "nitrogen": 0.3}, "what": "one cell of amorphous Si₀.₇Ta₀.₃O₁.₃₁N₀.₅₆", "formula": "Ta12N22O53Si28", "method": "Quenched from the melt with the learned potential PET-MAD, which also gave the vibrations, and relaxed with its cell in r²SCAN (our DFT code). The gap with vibrations is from one snapshot, so its difference from the gap at rest is noisy. A gap is at Γ. It passes over one filled level for every 20 anions, and up to as many empty ones that are spread over fewer than ten atoms. The optical permittivity is from r²SCAN in VASP.", "check_against_measurements": {"summary": "Barriers for holes were compared with 18 photoemission values from three groups, mostly of simple oxides on GaN. A change of insulator within one group's values was 0.63 eV off, against 1.03 eV for predicting no change, but among the metal oxides alone it was hardly better than predicting no change. Barriers for electrons failed the same check (1.6 eV off, no better than no change), and oxynitrides, the interface's own dipole and the other properties are unchecked.", "properties": {"barrier for holes": {"bar": "missed, with an error in a change of 0.63 eV, where 0.5 was allowed and predicting no change gives 1.03", "least_change_taken_as_resolved": "0.65 eV"}}, "failed": {"barrier for electrons": "an error in a change of 1.63 eV, against a bar of 0.50 and 1.60 for predicting no change"}}, "known_limit": "Against 12 measured cases on GaN and SiC, ten of this method's conduction edges were within about 0.8 eV, as often high as low. MgO's was about 3 eV too low, and that of an oxide of Al and Ti 1.5 eV too high. So a change in the barrier for electrons between insulators was no better than predicting none.", "caveats": ["By our own rule, a cell is partly crystallised if its cations' strongest Bragg peak is over half a perfect crystal's. Glassy ones have 0.15 to 0.4 of it, and some lie between.", "The hybrid's gaps of these glasses can miss those of real films by about 2 eV either way. Silica's is 9.9 eV against a measured 8.9 (Afanas'ev and Stesmans, 2000), and MgO's barriers on GaN are 2.3 eV for holes and 0.1 for electrons, against a measured 1.2 and 2.8 (Supardan and colleagues, 2019)."], "quench_ps": 13.8, "partly_crystallised": false, "density_g_cm3": 4.309, "optical_permittivity_zz": 3.683, "gap_ev": {"r2scan": 2.979, "hse06": 3.887, "dielectric_dependent_pbe0": 4.825, "dielectric_dependent_pbe0_with_vibrations": 4.713}, "cations": {"Si": {"anions_around": 4.0, "median_bond_angstrom": 1.651}, "Ta": {"anions_around": 5.333, "median_bond_angstrom": 1.967}}, "largest_force_left_ev_angstrom": 0.054, "structure_from_learned_potential": {"lattice_angstrom": [[11.683, 0.0, 0.0], [0.0, 11.683, 0.0], [0.0, 0.0, 11.683]], "sites_fractional": [["Ta", 0.8704, 0.4106, 0.4717], ["Si", 0.7659, 0.046, 0.2383], ["Si", 0.9475, 0.3237, 0.9609], ["Si", 0.088, 0.7165, 0.152], ["Si", 0.6318, 0.8789, 0.0514], ["O", 0.1884, 0.937, 0.3137], ["O", 0.9195, 0.305, 0.3417], ["N", 0.5305, 0.0427, 0.7448], ["Si", 0.9916, 0.5801, 0.9795], ["O", 0.7164, 0.9873, 0.5778], ["O", 0.6986, 0.5237, 0.1947], ["N", 0.3778, 0.124, 0.3866], ["Si", 0.6967, 0.3069, 0.9061], ["O", 0.2238, 0.0804, 0.7487], ["O", 0.6244, 0.3172, 0.7879], ["O", 0.2669, 0.9356, 0.541], ["O", 0.3559, 0.8061, 0.2607], ["O", 0.2755, 0.4662, 0.267], ["O", 0.935, 0.9831, 0.64], ["Si", 0.938, 0.8614, 0.7039], ["O", 0.9113, 0.4949, 0.2428], ["Ta", 0.5596, 0.5164, 0.1063], ["Si", 0.8232, 0.5827, 0.1803], ["Si", 0.5932, 0.4054, 0.3718], ["O", 0.6602, 0.0024, 0.1281], ["O", 0.8653, 0.7507, 0.6579], ["Ta", 0.0249, 0.387, 0.748], ["N", 0.1796, 0.8171, 0.103], ["O", 0.3123, 0.0123, 0.1597], ["Si", 0.2479, 0.1233, 0.1076], ["O", 0.8518, 0.1574, 0.5255], ["Ta", 0.1215, 0.6885, 0.7548], ["Si", 0.8433, 0.8197, 0.1891], ["O", 0.5925, 0.5415, 0.4006], ["O", 0.5201, 0.8309, 0.1186], ["N", 0.4784, 0.3287, 0.4245], ["N", 0.5899, 0.1468, 0.5422], ["Ta", 0.6922, 0.6678, 0.4022], ["N", 0.2241, 0.088, 0.9678], ["Ta", 0.5081, 0.2002, 0.8173], ["O", 0.2526, 0.1794, 0.5508], ["Si", 0.2254, 0.3721, 0.1722], ["N", 0.0452, 0.2414, 0.8967], ["Si", 0.3467, 0.3715, 0.9554], ["Si", 0.327, 0.6163, 0.5878], ["N", 0.4172, 0.2764, 0.6838], ["O", 0.3229, 0.4449, 0.837], ["O", 0.5477, 0.3826, 0.2372], ["N", 0.393, 0.2419, 0.9182], ["Si", 0.9583, 0.3646, 0.225], ["Si", 0.2575, 0.8883, 0.202], ["O", 0.4708, 0.6228, 0.1835], ["O", 0.5098, 0.9155, 0.546], ["N", 0.6305, 0.1915, 0.9606], ["O", 0.622, 0.6192, 0.9937], ["O", 0.0666, 0.8104, 0.6711], ["Si", 0.1825, 0.1835, 0.6698], ["O", 0.436, 0.6907, 0.5525], ["O", 0.5321, 0.1613, 0.1734], ["O", 0.0024, 0.02, 0.9932], ["N", 0.9922, 0.4528, 0.9021], ["O", 0.0644, 0.0683, 0.4719], ["O", 0.8321, 0.2927, 0.8891], ["N", 0.8104, 0.5624, 0.5003], ["N", 0.8537, 0.9422, 0.2572], ["O", 0.6866, 0.4274, 0.9791], ["O", 0.5762, 0.7572, 0.3254], ["O", 0.1109, 0.1627, 0.121], ["Si", 0.3293, 0.3854, 0.7123], ["Si", 0.582, 0.0153, 0.6128], ["Si", 0.7262, 0.1011, 0.4942], ["N", 0.9018, 0.3953, 0.6362], ["O", 0.7151, 0.3604, 0.4225], ["N", 0.6093, 0.907, 0.9196], ["O", 0.3461, 0.4816, 0.6151], ["O", 0.6507, 0.741, 0.5412], ["O", 0.7614, 0.1683, 0.1642], ["Si", 0.4798, 0.7577, 0.2252], ["Ta", 0.2257, 0.0335, 0.4388], ["Si", 0.5277, 0.7864, 0.5953], ["Ta", 0.4365, 0.2324, 0.2757], ["O", 0.375, 0.9333, 0.8584], ["N", 0.7752, 0.5686, 0.7995], ["O", 0.7453, 0.8093, 0.0884], ["O", 0.9236, 0.8742, 0.8403], ["O", 0.9256, 0.322, 0.0977], ["N", 0.8519, 0.5853, 0.0328], ["N", 0.8108, 0.6981, 0.2742], ["O", 0.2748, 0.6694, 0.7049], ["O", 0.0377, 0.473, 0.4402], ["O", 0.5217, 0.8047, 0.732], ["N", 0.0491, 0.6898, 0.9006], ["Si", 0.9708, 0.0952, 0.5684], ["Si", 0.511, 0.915, 0.8234], ["Si", 0.7384, 0.5595, 0.939], ["Ta", 0.0297, 0.8619, 0.9695], ["N", 0.0428, 0.552, 0.7019], ["O", 0.0417, 0.1891, 0.6522], ["O", 0.1913, 0.3266, 0.7055], ["O", 0.0775, 0.5871, 0.0913], ["N", 0.9655, 0.7868, 0.1118], ["N", 0.3012, 0.2464, 0.1809], ["O", 0.0974, 0.3817, 0.2285], ["Si", 0.6438, 0.1407, 0.0912], ["Si", 0.2533, 0.9958, 0.8601], ["O", 0.7085, 0.0879, 0.3591], ["O", 0.1053, 0.6691, 0.286], ["Si", 0.0843, 0.1332, 0.9824], ["Ta", 0.1562, 0.5387, 0.36], ["Ta", 0.4384, 0.2106, 0.5262], ["Ta", 0.8616, 0.5859, 0.6679], ["O", 0.1605, 0.8909, 0.8658], ["O", 0.4468, 0.4372, 0.0263], ["O", 0.2328, 0.398, 0.0363], ["O", 0.2396, 0.6082, 0.4772]]}, "structure_after_r2scan": {"lattice_angstrom": [[11.808, -0.057, 0.167], [-0.057, 11.709, -0.165], [0.167, -0.165, 11.47]], "sites_fractional": [["Ta", 0.8644, 0.4164, 0.4635], ["Si", 0.7677, 0.0512, 0.2301], ["Si", 0.9568, 0.3194, 0.9449], ["Si", 0.0895, 0.7095, 0.1517], ["Si", 0.636, 0.8774, 0.0499], ["O", 0.1911, 0.9277, 0.3207], ["O", 0.915, 0.3093, 0.3308], ["N", 0.5333, 0.0399, 0.7422], ["Si", 0.994, 0.5761, 0.9716], ["O", 0.7187, 0.9876, 0.5638], ["O", 0.7005, 0.5246, 0.2054], ["N", 0.3786, 0.115, 0.3869], ["Si", 0.706, 0.3044, 0.897], ["O", 0.2134, 0.0853, 0.7549], ["O", 0.6307, 0.3158, 0.7814], ["O", 0.2681, 0.933, 0.5519], ["O", 0.3544, 0.7967, 0.2541], ["O", 0.2793, 0.4557, 0.2748], ["O", 0.9213, 0.0026, 0.66], ["Si", 0.9297, 0.8756, 0.7084], ["O", 0.9126, 0.5033, 0.247], ["Ta", 0.5653, 0.5064, 0.11], ["Si", 0.8239, 0.5849, 0.1809], ["Si", 0.5905, 0.4001, 0.3761], ["O", 0.6615, 0.0024, 0.1287], ["O", 0.8526, 0.7698, 0.6595], ["Ta", 0.0319, 0.4308, 0.7154], ["N", 0.1783, 0.8127, 0.1018], ["O", 0.3149, 0.005, 0.1637], ["Si", 0.245, 0.1128, 0.1184], ["O", 0.854, 0.1616, 0.5239], ["Ta", 0.124, 0.73, 0.7575], ["Si", 0.8413, 0.8229, 0.1883], ["O", 0.5839, 0.5351, 0.4092], ["O", 0.532, 0.8207, 0.123], ["N", 0.4769, 0.3191, 0.4256], ["N", 0.5933, 0.1468, 0.5433], ["Ta", 0.6851, 0.662, 0.3989], ["N", 0.2132, 0.0709, 0.9806], ["Ta", 0.5144, 0.1993, 0.8141], ["O", 0.2519, 0.1768, 0.5574], ["Si", 0.2279, 0.3639, 0.1769], ["N", 0.0504, 0.2222, 0.9136], ["Si", 0.3541, 0.3626, 0.9581], ["Si", 0.3246, 0.6144, 0.5875], ["N", 0.4199, 0.2773, 0.6843], ["O", 0.3352, 0.4412, 0.8438], ["O", 0.5528, 0.3757, 0.2379], ["N", 0.3945, 0.2304, 0.9175], ["Si", 0.9588, 0.3731, 0.2166], ["Si", 0.2588, 0.8811, 0.2028], ["O", 0.4711, 0.6134, 0.1838], ["O", 0.5125, 0.9124, 0.5414], ["N", 0.636, 0.1909, 0.9518], ["O", 0.628, 0.6146, 0.0014], ["O", 0.0551, 0.8292, 0.6589], ["Si", 0.1759, 0.1909, 0.6784], ["O", 0.4307, 0.6914, 0.5507], ["O", 0.5304, 0.1586, 0.1628], ["O", 0.9933, 0.0114, 0.0195], ["N", 0.0025, 0.4508, 0.8839], ["O", 0.0635, 0.0585, 0.4835], ["O", 0.8397, 0.2925, 0.8763], ["N", 0.8065, 0.5687, 0.4907], ["N", 0.8527, 0.9487, 0.2531], ["O", 0.6924, 0.4246, 0.9765], ["O", 0.566, 0.7498, 0.3328], ["O", 0.1106, 0.1521, 0.1447], ["Si", 0.3331, 0.3861, 0.7141], ["Si", 0.5864, 0.013, 0.6065], ["Si", 0.7295, 0.1067, 0.4897], ["N", 0.8968, 0.4122, 0.6291], ["O", 0.7113, 0.3589, 0.4245], ["N", 0.5998, 0.9131, 0.9228], ["O", 0.3495, 0.4835, 0.6185], ["O", 0.6467, 0.7361, 0.5437], ["O", 0.7644, 0.1692, 0.1509], ["Si", 0.4796, 0.7491, 0.2261], ["Ta", 0.2244, 0.0268, 0.4494], ["Si", 0.5238, 0.7852, 0.5931], ["Ta", 0.4358, 0.2243, 0.276], ["O", 0.3703, 0.9394, 0.8543], ["N", 0.7774, 0.575, 0.7973], ["O", 0.7546, 0.8158, 0.0763], ["O", 0.9289, 0.8788, 0.849], ["O", 0.928, 0.3398, 0.0855], ["N", 0.8557, 0.5804, 0.0311], ["N", 0.8032, 0.7046, 0.271], ["O", 0.2636, 0.6697, 0.7041], ["O", 0.0389, 0.4694, 0.4439], ["O", 0.5145, 0.8045, 0.7324], ["N", 0.0446, 0.6916, 0.8971], ["Si", 0.9674, 0.1021, 0.5763], ["Si", 0.5063, 0.9175, 0.8238], ["Si", 0.7426, 0.5578, 0.9387], ["Ta", 0.0292, 0.8594, 0.9818], ["N", 0.032, 0.5882, 0.6888], ["O", 0.0397, 0.2003, 0.653], ["O", 0.1938, 0.3358, 0.7066], ["O", 0.079, 0.5829, 0.0833], ["N", 0.9676, 0.78, 0.1186], ["N", 0.2996, 0.2385, 0.187], ["O", 0.0978, 0.3887, 0.2267], ["Si", 0.646, 0.1383, 0.0832], ["Si", 0.2486, 0.9973, 0.8586], ["O", 0.7113, 0.1017, 0.3523], ["O", 0.1089, 0.6644, 0.2853], ["Si", 0.0769, 0.1234, 0.0052], ["Ta", 0.1556, 0.5343, 0.3591], ["Ta", 0.4403, 0.2015, 0.5293], ["Ta", 0.8551, 0.6055, 0.6599], ["O", 0.1625, 0.8811, 0.8554], ["O", 0.4554, 0.4238, 0.0307], ["O", 0.2403, 0.3897, 0.0403], ["O", 0.2393, 0.6026, 0.4783]]}, "run_times": ["r²SCAN and HSE06 on the channel's crystal in our DFT code (4 atoms): 11 s on 16 vCPUs (Intel Xeon).", "melt, quench and vibrations of the glass with PET-MAD, 6 runs (115 atoms): 1,551 to 2,114 s each on 4 vCPUs (AMD EPYC).", "r²SCAN relaxation of the glass in our DFT code, 6 runs (115 atoms): 243 to 648 s each on 16 vCPUs (AMD EPYC, Intel Xeon).", "levels of the glass in our DFT code, once with HSE06 and twice with dielectric-dependent PBE0, 6 runs (115 atoms): 191 to 747 s each on 16 vCPUs (AMD EPYC, Intel Xeon).", "melt and quench of the insulator on the channel with PET-MAD, 10 runs (299 atoms): 1,146 to 1,755 s each on 16 vCPUs (AMD EPYC, Intel Xeon).", "r²SCAN relaxation of the stack in our DFT code, 10 runs (389 atoms): 468 to 1,079 s each on 16 vCPUs (AMD EPYC, Intel Xeon)."]}